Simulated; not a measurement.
{"formula": "AgBSe2", "space_group": "C2/c", "property": "lattice thermal conductivity", "of": {"temperature_K": 300}, "method": {"name": "harmonic phonons by finite displacements in r²SCAN+rVV10", "program": "Our DFT code for the forces and phonopy 4.13 for the interpolation, with our own scripts for the force constants and sums", "known_error": "In our tests of r²SCAN, 11 of 136 crystals with a measured structure had an imaginary mode, and in 7 crystals whose lowest mode was at 20i to 73i cm⁻¹, VASP's lay within 9 cm⁻¹ of it."}, "notes": ["The remaining notes are on the crystal's structure and ground state.", "r²SCAN+rVV10 puts Cu's and Ag's filled d levels too high, so such a compound's gap is typically 0.6 to 1.1 eV too narrow, and can close."], "caution": "Some of these results are doubtful; see the notes after them.", "values": {"conductivity_W_per_m_K": null}, "structure": {"cell": {"a": 8.264, "b": 8.425, "c": 5.49, "beta": 124.55}, "sites": [["Ag", "4e", 0, 0.0447, 0.25], ["B", "4e", 0, 0.492, 0.25], ["Se", "8f", 0.16, 0.3693, 0.6454]], "relaxed_in": "r²SCAN+rVV10", "starting_structure": "a calculated one from the Alexandria database"}, "ground_state": {"method": "r²SCAN+rVV10", "program": "our DFT code", "energy_above_hull_meV_per_atom": 86, "magnetic_order": "none"}, "notes_on_the_results": {"notes": ["No conductivity was calculated, since the Boltzmann equation needs every phonon to be real.", "There are imaginary modes at 4 of the 6 wavevectors that were calculated. The lowest calculated mode is 49i cm⁻¹ at Γ. It has 61% of its kinetic energy on Ag and 37% on Se, and moves the atoms mostly along c. Ag moves furthest. So the crystal would distort at 0 K, unless zero-point motion prevents it. Heat can make such a structure stable, which harmonic phonons can't show.", "The remaining notes are on the crystal's structure and ground state.", "The crystal's relaxation moved far from the starting structure.", "Another structure of this formula, one built by analogy with a form of CuBSe₂, in space group I-42d, lies 41 meV per atom below the crystal."]}, "run_times": {"this_property": ["Our DFT code, r²SCAN+rVV10 single point (8 atoms, 192 k-points): 20 s on 4 vCPUs (AMD EPYC).", "Our DFT code, r²SCAN+rVV10 single point, 57 runs: from 9 s (8 atoms, 192 k-points) to 27 s (16 atoms, 96 k-points) on 16 vCPUs (AMD EPYC), summing to 18 min.", "Our DFT code, r²SCAN DFPT permittivity and Born charges with their ground state (8 atoms, 100 k-points, further k-points of its own for the field's response): 27 s on 16 vCPUs (AMD EPYC).", "phonopy, phonon spectrum and thermal properties from given force constants (8 atoms): 2 s on 4 vCPUs (Intel Xeon).", "phonopy, phonon density of states from given force constants (8 atoms): 2 s on 4 vCPUs (Intel Xeon).", "Together these used 5.0 vCPU-hours."]}}